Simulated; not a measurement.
{"formula": "Au8GeSb2", "space_group": "C2/m", "property": "relaxed structure and formation energy", "method": {"name": "r²SCAN", "program": "dft", "known_error": "On alloys and other crystals with few anions or none in our tests, it missed measured formation enthalpies by 0.05 eV per atom and volumes by 1.5% on average. Its competing phases and elements may have used any of our builds. Put on one zero, their energies agreed within 0.13 meV per atom in nine of ten, but about one magnetic run in fifty ended in another state."}, "notes": ["The values with spin–orbit coupling rest on a further run, with no atom moved. All the others leave it out.", "The hull is built from a list of measured and predicted phases of these elements, in the same method. Most of those were relaxed by a learned potential and then loosely by DFT, which in a few left the potential's cell as it was.", "In our tests the cohesive energies of 22 transition metals missed by 0.4 eV per atom on average, and a compound carries its elements' errors in proportion.", "The states at the Fermi level are averaged over about 0.1 eV.", "A label such as Au1 counts that element's sites, in the structure's order.", "The formation energy is relative to fcc Au, diamond Ge and rhombohedral Sb.", "Our list of phases has no other structure of this formula, so none was compared."], "structure": {"cell": {"a": 18.979, "b": 4.046, "c": 5.789, "beta": 95.73}, "sites": [["Au", "4i", 0.0757, 0, 0.4139], ["Au", "4i", 0.1348, 0, 0.8918], ["Au", "4i", 0.2652, 0, 0.1864], ["Au", "4i", 0.4656, 0, 0.2603], ["Ge", "2a", 0, 0, 0], ["Sb", "4i", 0.3231, 0, 0.638]], "relaxed_in": "r²SCAN", "before_relaxation": {"source": "a calculated one from the Alexandria database", "space_group": "C2/m", "cell": {"a": 19.693, "b": 3.982, "c": 5.863, "beta": 97.96}, "sites": [["Au", "4i", 0.077, 0, 0.4194], ["Au", "4i", 0.1358, 0, 0.9087], ["Au", "4i", 0.268, 0, 0.1945], ["Au", "4i", 0.4638, 0, 0.2631], ["Ge", "2a", 0, 0, 0], ["Sb", "4i", 0.3241, 0, 0.6558]]}}, "values": {"formation_energy_eV_per_atom": 0.07, "energy_above_hull_meV_per_atom": 91, "cohesive_energy_eV_per_atom": 3.23, "band_gap_eV": 0.0, "states_at_fermi_level_per_eV_per_atom": 0.3, "unenhanced_sommerfeld_coefficient_mJ_per_K2_per_mol_of_atoms": 0.7, "density_g_per_cm3": 14.21, "volume_Å3_per_atom": 20.1, "magnetic_order": "none", "formation_energy_with_spin_orbit_eV_per_atom": 0.074, "band_gap_with_spin_orbit_eV": 0.0, "states_at_fermi_level_with_spin_orbit_per_eV_per_atom": 0.32, "dimensions_of_bonding": 3, "is_polar": false, "nearest_neighbours_Å": {"Au–Ge": 2.64, "Au–Sb": 2.73}, "neighbours": {"Au1": "1 Ge at 2.67 Å, 2 Sb at 2.83 Å and 7 Au at 2.88 to 3.33 Å", "Au2": "1 Ge at 2.69 Å, 7 Au (6 at 2.84 to 2.88 and 1 at 3.33 Å) and 2 Sb at 3.42 Å", "Au3": "3 Sb (1 at 2.73 and 2 at 2.88 Å) and 5 Au (2 at 2.84, 1 at 2.86 and 2 at 2.97 Å)", "Au4": "2 Ge at 2.64 Å and 7 Au at 2.86 to 2.98 Å", "Ge": "8 Au (4 at 2.64, 2 at 2.67 and 2 at 2.69 Å) [cube]", "Sb": "8 Au (5 at 2.73 to 2.88 and 3 at 3.42 to 3.46 Å)"}, "shortest_distances_of_other_pairs_Å": {"Sb–Sb": 3.67}, "lowest_mixture_of_other_formulas": [{"formula": "Au", "share_of_atoms": 0.591}, {"formula": "AuGeSb", "space_group": "C2", "share_of_atoms": 0.273, "formation_energy_eV_per_atom": -0.046, "structure_is_by_analogy": true}, {"formula": "AuSb2", "space_group": "Pa-3", "share_of_atoms": 0.136, "formation_energy_eV_per_atom": -0.059, "structure_is_from": "the Materials Project"}], "energy_above_that_mixture_meV_per_atom": 91}, "notes_on_the_results": {"notes": ["DFT reaches this structure both by itself and after a learned potential has taken the relaxation's first steps. No distortion of lower symmetry was looked for, except any that an order of spins or orbitals brings, so the crystal may be unstable against one.", "No lower state came from starting with parallel spins."]}, "run_times": {"relaxation_and_ground_state": ["The learned potential PET-MAD, first guess at the structure, which DFT may not use (11 atoms): 19 s on 4 vCPUs (AMD EPYC).", "r²SCAN single point, 3 runs (11 atoms): from 19 s (144 k-points, light settings) to 21 s (48 k-points, spin-polarised) on 4 vCPUs (Intel Xeon), summing to 60 s.", "r²SCAN single point, 3 runs (11 atoms): from 12 s (144 k-points, spin-polarised, light settings) to 20 s (392 k-points) on 16 vCPUs (Intel Xeon), summing to 48 s.", "r²SCAN relaxation, 5 runs (11 atoms): from 10 s (80 k-points, 5 steps) to 36 s (392 k-points, 5 steps) on 16 vCPUs (Intel Xeon), summing to 2.2 min.", "r²SCAN single point with band energies (11 atoms, 240 k-points, bands at 311 k-points): 35 s on 16 vCPUs (Intel Xeon).", "r²SCAN single point with density of states (11 atoms, 100 k-points, 800-point k-mesh for the density of states): 23 s on 16 vCPUs (Intel Xeon).", "r²SCAN+SOC single point with density of states (11 atoms, 100 k-points, 800-point k-mesh for the density of states): 79 s on 16 vCPUs (Intel Xeon).", "Together these used 90 vCPU-minutes."]}}